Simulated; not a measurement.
{"material": "amorphous SiO₂/largely crystalline HfO₂ with an oxide layer of 75% Al and 25% B", "family": "dipole layers between amorphous silica and largely crystalline hafnia", "design": {"dopant": "Al", "codopant": "B", "share": 25}, "added_cations_1e14_per_cm2": {"Al": 5.44, "B": 1.81}, "method": "Learned potentials made this structure. NEP89 quenched the two films, and PET-MAD relaxed them, and then, with every mass set to 25 u, melted the middle of the stack at 5000 K, held it at 3200 K for 4.5 ps, cooled it to 1400 K in 9 ps and then to 100 K, and relaxed it. r²SCAN at 500 eV (PAW, Γ point, dipole correction) then relaxed it for up to 12 steps, towards 0.12 eV/Å. Atoms tagged 0 stayed where the potentials put them, and those tagged 2 moved as one body. The undoped stacks' and crystalline oxides' values were calculated beforehand in the DFT code, with the same PAW files. A threshold shift is the vacuum step of a blank, which is the same stack with a layer of HfO₂, less this stack's.", "check_against_measurements": "This method missed its check: for six elements, differences between mean shifts were 0.32 V off, where 0.25 was allowed and predicting no change gives 0.44. That supports a large change's direction, and not its size. The other quantities are unchecked. Measured with Al alone, in other stacks: +40 mV for each 10¹⁴/cm² (Suarez-Segovia et al., IEEE Electron Device Letters), and +0.12 V for 0.56 nm of its oxide (Zheng et al., IEEE Transactions on Electron Devices, 2022). No measured shift was compared for B.", "limits": "There is no silicon channel, gate metal or fixed charge, and the layer was put at the interface by hand. The potentials have no explicit long-range electrostatics. PET-MAD's energies favour large dipoles more than r²SCAN's do, so it probably exaggerates differences between layers. The slab's free faces can set its gap. The melt's height is fixed by an assumed volume for each oxide, which the added thickness mostly repeats.", "note": "This is one small glass. Its step scatters from glass to glass by 0.6 to 1.2 V, depending on the layer, so only the mean of many is a prediction. A state's shares are as the DFT code divides it among the atoms, and another division would give other shares.", "zero_of_the_shifts": "The blank only adds HfO₂ to HfO₂, which should shift nothing, yet its vacuum step lies 0.26 ± 0.05 V from that of the stack with no layer, for an unknown cause. So the zero of these shifts is unsure by about that much, and those from the blank were mostly more negative than the measured ones.", "threshold_shift_of_all_cells_V": {"mean": 0.13, "standard_error": 0.077, "cells": 128, "mean_from_the_stack_with_no_layer": 0.394}, "r2SCAN": {"vacuum_step_hafnia_less_silica_eV": 1.356, "slab_gap_eV": 2.064, "highest_filled_state_shares": {"Si": 0.0, "O": 0.96, "Hf": 0.04, "Al": 0.0, "B": 0.0}, "lowest_empty_state_shares": {"Si": 0.41, "O": 0.58, "Hf": 0.01, "Al": 0.0, "B": 0.0}, "threshold_shift_V": -3.139, "largest_force_left_eV_per_angstrom": 0.284, "dopants": {"Al": {"effective_coordination_number": 4.32, "oxygen_bond_angstrom": 1.822, "share_of_its_oxygens_on_Si": 0.57, "share_of_its_oxygens_on_Hf": 0.62}, "B": {"effective_coordination_number": 2.91, "oxygen_bond_angstrom": 1.362, "share_of_its_oxygens_on_Si": 0.33, "share_of_its_oxygens_on_Hf": 0.67}}, "Si_O_Si_bridges": 37, "oxygens_on_one_Si": 21, "O_O_bonds": 0}, "structure_from_the_learned_potentials": {"cell_angstrom": [10.5, 10.5, 29.0], "elements": "Si Si Si O O Si O Si O O O O O Si O Si O Si O O O Si O O Si O O O O O Si Si Si O Si Si O Si O O O O Si O Si O O O O O Si Si O O O Si Si O O O Si O O Si O O O O O O O O O O Hf O Hf Hf Hf O O Hf O O O O O O Hf Hf O Hf Hf O O Hf Hf O O Hf Hf Hf O O O Hf O Hf O Hf Hf O O O O O Hf O O Hf O O O O O O O O O O Hf O O O O O Hf O O Hf O O O Hf Al O O B O O O O O Al Al Al O O B O O Al Al O", "tags": "01111111100001010101110111110010001100111110011111000000000100001001011121112222112112211221212212122121211122121112112211112121121122212122222111111111111111111111", "positions_angstrom": [[6.223, 4.49, 6.726], [6.132, 4.508, 9.863], [8.558, 2.987, 11.011], [4.913, 3.962, 10.789], [7.029, 0.165, 13.668], [1.944, 6.61, 12.224], [0.765, 4.61, 10.058], [9.529, 0.924, 15.911], [1.526, 7.365, 10.843], [4.187, 0.811, 6.076], [7.568, 8.087, 6.178], [6.368, 3.982, 8.254], [7.666, 4.291, 5.978], [4.174, 3.891, 18.457], [9.73, 7.758, 7.659], [2.786, 0.966, 11.291], [4.166, 2.169, 8.27], [7.891, 1.418, 13.152], [9.373, 4.705, 7.913], [1.296, 3.08, 13.364], [8.316, 6.698, 13.2], [2.767, 2.396, 13.625], [4.89, 8.663, 6.531], [0.693, 5.668, 12.651], [3.297, 7.714, 14.519], [4.678, 7.95, 13.692], [3.077, 6.219, 15.127], [9.35, 1.327, 13.93], [3.679, 10.112, 8.369], [10.27, 10.38, 7.386], [6.957, 9.572, 9.253], [9.988, 9.17, 8.4], [6.169, 7.696, 6.987], [6.127, 0.39, 8.551], [5.306, 7.66, 9.939], [4.488, 4.634, 12.257], [9.416, 6.224, 5.629], [9.2, 7.764, 6.124], [9.376, 2.837, 9.665], [2.192, 7.786, 13.284], [1.781, 7.15, 17.522], [8.079, 0.118, 15.857], [2.145, 8.632, 10.098], [8.571, 9.499, 9.077], [10.389, 3.931, 8.926], [6.165, 8.966, 10.586], [9.704, 3.398, 12.132], [7.456, 4.138, 10.706], [3.745, 7.978, 9.78], [5.4, 3.279, 15.496], [9.216, 4.729, 6.283], [3.746, 9.859, 6.749], [6.428, 7.874, 8.61], [5.076, 3.48, 6.121], [2.205, 9.547, 6.209], [0.645, 10.102, 6.053], [0.906, 2.618, 6.384], [0.977, 9.071, 9.02], [0.717, 1.18, 5.581], [5.794, 6.147, 10.112], [3.995, 2.358, 6.65], [5.842, 6.102, 6.688], [2.51, 2.918, 6.258], [4.596, 0.791, 9.032], [4.288, 0.97, 10.577], [0.59, 2.769, 8.004], [10.373, 3.712, 5.707], [2.281, 9.967, 10.954], [10.183, 8.895, 5.358], [2.8, 8.846, 15.635], [3.874, 3.422, 13.111], [3.258, 5.668, 11.945], [9.753, 4.575, 21.82], [7.168, 8.693, 14.955], [6.513, 7.202, 13.833], [0.946, 6.196, 19.942], [1.004, 0.44, 22.113], [6.253, 8.349, 23.21], [2.749, 3.102, 23.212], [6.253, 9.823, 21.821], [4.342, 0.444, 19.948], [9.862, 1.753, 19.513], [6.253, 1.85, 21.627], [1.024, 0.607, 20.078], [2.514, 0.293, 17.626], [4.501, 1.806, 23.585], [1.003, 1.811, 23.585], [4.002, 8.325, 19.071], [4.236, 9.51, 17.321], [9.753, 3.104, 23.212], [2.754, 9.825, 21.826], [9.628, 6.932, 19.311], [6.25, 3.101, 23.212], [8.292, 0.461, 19.876], [1.003, 7.059, 23.586], [9.756, 8.353, 23.214], [8.132, 9.801, 18.318], [2.753, 1.853, 21.627], [7.417, 2.891, 13.552], [4.503, 0.439, 22.112], [4.501, 5.687, 22.105], [6.88, 4.211, 14.898], [6.256, 7.099, 21.623], [1.164, 4.362, 16.417], [7.999, 1.806, 23.583], [0.788, 8.538, 16.362], [7.98, 1.523, 11.514], [2.833, 1.524, 19.562], [8.004, 7.056, 23.579], [1.002, 5.692, 22.109], [6.021, 7.655, 19.574], [0.999, 4.253, 23.639], [3.607, 3.389, 19.832], [0.422, 0.069, 15.787], [10.198, 2.488, 15.792], [4.501, 4.247, 23.633], [1.561, 1.913, 16.793], [8.032, 8.285, 19.624], [9.759, 1.855, 21.628], [2.754, 8.351, 23.212], [4.651, 6.055, 20.018], [6.185, 9.344, 18.249], [9.425, 5.622, 17.76], [8.694, 3.279, 19.297], [8.001, 4.248, 23.634], [7.973, 5.854, 19.969], [9.755, 9.825, 21.825], [4.955, 7.756, 16.482], [1.02, 2.572, 18.517], [6.252, 4.572, 21.82], [2.859, 6.735, 19.411], [8.057, 3.918, 16.504], [4.504, 7.054, 23.579], [2.752, 7.102, 21.625], [9.764, 7.105, 21.626], [5.749, 3.876, 18.273], [8.002, 5.687, 22.108], [9.862, 8.565, 17.882], [2.75, 4.575, 21.823], [8.003, 0.437, 22.112], [4.505, 9.496, 23.637], [8.002, 9.497, 23.638], [1.005, 9.501, 23.642], [7.587, 4.566, 18.437], [9.896, 6.245, 13.815], [0.002, 7.344, 15.078], [3.407, 5.25, 17.913], [5.914, 6.862, 16.685], [1.864, 2.234, 10.935], [5.109, 0.419, 16.289], [9.565, 4.659, 14.61], [6.447, 6.164, 15.563], [6.469, 6.538, 17.889], [0.937, 3.663, 11.561], [9.871, 4.447, 16.436], [2.294, 5.676, 16.576], [5.728, 5.277, 13.113], [2.925, 2.061, 15.186], [7.369, 9.984, 14.829], [9.431, 0.93, 17.605], [3.57, 2.63, 17.498], [10.072, 3.048, 13.948], [4.498, 1.985, 16.114], [2.985, 0.98, 12.893]]}, "structure_after_r2SCAN": {"cell_angstrom": [10.5, 10.5, 29.0], "elements": "Si Si Si O O Si O Si O O O O O Si O Si O Si O O O Si O O Si O O O O O Si Si Si O Si Si O Si O O O O Si O Si O O O O O Si Si O O O Si Si O O O Si O O Si O O O O O O O O O O Hf O Hf Hf Hf O O Hf O O O O O O Hf Hf O Hf Hf O O Hf Hf O O Hf Hf Hf O O O Hf O Hf O Hf Hf O O O O O Hf O O Hf O O O O O O O O O O Hf O O O O O Hf O O Hf O O O Hf Al O O B O O O O O Al Al Al O O B O O Al Al O", "tags": "01111111100001010101110111110010001100111110011111000000000100001001011121112222112112211221212212122121211122121112112211112121121122212122222111111111111111111111", "positions_angstrom": [[6.223, 4.49, 6.726], [6.12, 4.505, 9.877], [8.55, 3.02, 10.962], [4.935, 3.886, 10.799], [7.226, -0.14, 13.307], [1.991, 6.495, 12.311], [0.75, 4.599, 10.067], [9.447, 0.467, 16.247], [1.562, 7.384, 10.998], [4.187, 0.811, 6.076], [7.568, 8.087, 6.178], [6.368, 3.982, 8.254], [7.666, 4.291, 5.978], [4.115, 3.334, 18.566], [9.73, 7.758, 7.659], [2.769, 0.988, 11.276], [4.166, 2.169, 8.27], [8.129, 1.144, 12.923], [9.373, 4.705, 7.913], [1.236, 2.901, 13.433], [8.308, 6.221, 13.45], [2.708, 2.238, 13.68], [4.89, 8.663, 6.531], [0.758, 5.466, 12.659], [3.272, 7.32, 14.789], [4.666, 7.548, 13.98], [3.024, 5.793, 15.315], [9.683, 0.998, 13.294], [3.679, 10.112, 8.369], [10.27, 10.38, 7.386], [6.956, 9.588, 9.269], [9.988, 9.17, 8.4], [6.169, 7.696, 6.987], [6.127, 0.39, 8.551], [5.281, 7.661, 9.945], [4.478, 4.48, 12.299], [9.416, 6.224, 5.629], [9.2, 7.764, 6.124], [9.341, 2.846, 9.603], [2.215, 7.517, 13.505], [1.702, 6.592, 17.74], [8.114, 0.107, 15.475], [2.12, 8.618, 10.151], [8.571, 9.499, 9.077], [10.389, 3.931, 8.926], [6.14, 8.971, 10.57], [9.676, 3.409, 12.085], [7.478, 4.215, 10.681], [3.72, 7.985, 9.786], [5.459, 2.717, 15.395], [9.216, 4.729, 6.283], [3.746, 9.859, 6.749], [6.428, 7.874, 8.61], [5.076, 3.48, 6.121], [2.205, 9.547, 6.209], [0.645, 10.102, 6.053], [0.906, 2.618, 6.384], [0.977, 9.071, 9.02], [0.717, 1.18, 5.581], [5.729, 6.135, 10.086], [3.995, 2.358, 6.65], [5.842, 6.102, 6.688], [2.51, 2.918, 6.258], [4.596, 0.791, 9.032], [4.278, 0.97, 10.568], [0.59, 2.769, 8.004], [10.373, 3.712, 5.707], [2.245, 10.002, 10.906], [10.183, 8.895, 5.358], [2.716, 8.384, 15.918], [3.778, 3.309, 13.138], [3.314, 5.589, 11.951], [9.686, 3.879, 22.002], [7.27, 8.53, 14.811], [6.527, 6.876, 14.06], [0.886, 5.514, 20.128], [0.937, -0.256, 22.295], [6.186, 7.652, 23.392], [2.682, 2.406, 23.395], [6.186, 9.126, 22.003], [4.173, -0.242, 19.712], [9.748, 1.159, 19.719], [6.185, 1.154, 21.81], [0.913, -0.032, 20.235], [2.429, -0.117, 17.744], [4.434, 1.109, 23.768], [0.935, 1.114, 23.768], [3.976, 7.644, 19.32], [4.251, 9.195, 17.809], [9.685, 2.408, 23.395], [2.687, 9.129, 22.009], [9.588, 6.286, 19.532], [6.182, 2.404, 23.394], [8.235, -0.156, 20.157], [0.935, 6.362, 23.768], [9.688, 7.657, 23.396], [8.082, 9.109, 18.689], [2.686, 1.156, 21.809], [7.828, 2.544, 13.737], [4.435, -0.258, 22.294], [4.433, 4.99, 22.288], [6.879, 3.816, 14.939], [6.188, 6.402, 21.806], [1.144, 3.815, 16.595], [7.931, 1.109, 23.766], [0.773, 8.054, 16.622], [7.856, 1.58, 11.35], [2.642, 0.939, 19.678], [7.936, 6.359, 23.761], [0.934, 4.995, 22.292], [5.948, 6.962, 19.803], [0.931, 3.556, 23.821], [3.493, 2.763, 19.901], [0.309, -0.401, 16.097], [10.073, 1.966, 15.865], [4.434, 3.55, 23.816], [1.54, 1.515, 16.838], [7.983, 7.609, 19.952], [9.691, 1.158, 21.811], [2.686, 7.654, 23.394], [4.584, 5.347, 20.198], [6.171, 8.746, 18.594], [9.398, 5.042, 17.92], [8.602, 2.664, 19.383], [7.934, 3.552, 23.817], [7.908, 5.184, 20.123], [9.688, 9.129, 22.008], [4.992, 7.407, 16.726], [0.88, 1.931, 18.616], [6.184, 3.876, 22.002], [2.799, 6.091, 19.61], [8.007, 3.502, 16.548], [4.437, 6.357, 23.761], [2.684, 6.406, 21.808], [9.696, 6.408, 21.809], [5.69, 3.278, 18.353], [7.934, 4.991, 22.29], [9.808, 7.968, 18.155], [2.682, 3.878, 22.006], [7.935, -0.26, 22.295], [4.437, 8.799, 23.819], [7.934, 8.801, 23.82], [0.938, 8.804, 23.825], [7.53, 3.994, 18.527], [9.94, 5.864, 13.971], [0.032, 6.928, 15.258], [3.376, 4.72, 18.054], [5.863, 6.428, 16.877], [1.88, 2.287, 10.959], [5.059, -0.003, 16.581], [9.697, 4.274, 14.736], [6.414, 5.766, 15.718], [6.408, 5.967, 18.055], [0.922, 3.704, 11.652], [9.842, 3.956, 16.529], [2.247, 5.179, 16.746], [5.758, 4.981, 13.169], [2.9, 1.722, 15.194], [7.509, 9.8, 14.545], [9.071, 0.331, 17.821], [3.497, 2.218, 17.481], [9.959, 2.682, 13.893], [4.481, 1.535, 16.154], [2.992, 0.883, 12.859]]}, "run_times": ["melt and quench of 2 cells with the learned potential PET-MAD, 64 runs (164 atoms): 2,180 to 7,327 s each on 4 vCPUs (AMD EPYC, Intel Xeon).", "r²SCAN relaxation, 128 runs (164 atoms): 112 to 1,046 s each on 16 vCPUs (AMD EPYC, Intel Xeon).", "HSE06 single point, 4 runs (164 atoms): 366 to 703 s each on 16 vCPUs (AMD EPYC)."]}